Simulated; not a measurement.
{"material": "amorphous Sn₅₂Si₂₁W₂₀Ga₇ oxide", "family": "amorphous oxide semiconductors", "design": {"base": "Sn", "second": "W", "second_percent": 20, "third": "Si", "third_percent": 21, "fourth": "Ga", "fourth_percent": 7}, "nominal_atomic_percent": {"Ga": 2.21, "O": 68.4, "Si": 6.64, "Sn": 16.43, "W": 6.32}, "method": "The learned potential PET-MAD-S 1.6 cooled 6 melts of about 99 atoms (starting temperature 3100 to 3600 K) at 67 to 80 K/ps, with its pressure corrected to DFT's, to 45% of their starting temperature, and then to 300 K in a few ps. r²SCAN+rVV10 then relaxed each glass's atoms and volume at 0 K. Springs kept the hot anions from pairing. So fast a quench leaves more disorder than a real glass has, and the composition may really crystallise or unmix. VASP then calculated the cells in r²SCAN+rVV10 at one k-point, without spin. A cell counts as relaxed if no force is over 0.15 eV/Å. A learned potential proposes how the ions follow a strain or a field, and directions in which it slides are pinned. That can leave one cell's modulus a fifth too high. The moduli are Voigt's averages, an upper bound. Neighbours are counted within 1.32 times the cation's usual distance to its three nearest anions, and their means are over the cations. The mean bond length averages each kind of bond's median. The formation energy is from the elements' crystals and molecules, whose runs had their own cutoff and k-meshes, with no correction. The electrons' responses are plain r²SCAN's. The spectrum is of independent electrons on a finer mesh, with the empty bands raised by HSE06's shift. Tauc's line is fitted where α is 30,000 to 200,000 per cm, and no gap is given where it ends well below the cells' lowest transitions. The index is at 633 nm, from ε∞ in a finite field, with that spectrum's dispersion.", "check_against_measurements": {"summary": "Against measurements on dense films and bulk glasses of oxides and oxynitrides, this method's mean error, and its root-mean-square error in a change, were: density 1% low and 5% (45 cases); Young's modulus 18% low and 21% (29 cases); index 1% high and 3% (34 cases); dielectric constant κ 3% low and 37% (76 cases); Tauc gap 13% low and 23% (31 cases, and 1 with no value). Over amorphous materials of all sorts, they were 1% high and 2% for 50 bond lengths, and 1% high and 13% for 53 coordination numbers. No formation energy or thermal conductivity was compared.", "properties": {"density": {"bar": "met", "least_change_taken_as_resolved": "12%"}, "Young's modulus": {"bar": "missed, with an error in a change of 21% (23% among films), against a bar of 11% and 64% for predicting no change", "least_change_taken_as_resolved": "26%"}, "refractive index": {"bar": "missed, with an error in a change of 4.1% among films, against a bar of 3.5% and 19% for predicting no change", "least_change_taken_as_resolved": "7%"}, "dielectric constant κ": {"bar": "missed, with an error in a change of 37% (45% among films), against a bar of 15% and 90% for predicting no change", "least_change_taken_as_resolved": "57%"}, "mean bond length": {"bar": "missed, with an error in a change of 2.7% among films, against a bar of 2% and 22% for predicting no change", "least_change_taken_as_resolved": "4%"}, "mean coordination number": {"bar": "missed, with an error in a change of 13% (15% among films), against a bar of 10% and 69% for predicting no change", "least_change_taken_as_resolved": "17%"}}}, "density_g_per_cm3": {"mean": 5.486, "standard_error": 0.069, "cells": 6}, "youngs_modulus_gpa": {"mean": 83.14, "standard_error": 2.564, "cells": 6}, "refractive_index": {"mean": 1.889, "standard_error": 0.016, "cells": 4}, "static_dielectric_constant": {"mean": 10.568, "standard_error": 0.141, "cells": 4}, "tauc_gap_ev": {"mean": 3.721, "standard_error": 0.046, "cells": 4}, "mean_coordination": {"mean": 5.101, "standard_error": 0.045, "cells": 6}, "mean_bond_length_angstrom": {"mean": 1.924, "standard_error": 0.003, "cells": 6}, "formation_energy_ev_per_atom": {"mean": -2.078, "standard_error": 0.006, "cells": 6}, "reuss_lower_bound_on_youngs_modulus_gpa": 69.067, "neighbours": {"Ga": {"O": {"number": 4.5, "median_distance_angstrom": 1.882}}, "O": {"Ga": {"number": 0.132, "median_distance_angstrom": 1.882}, "Si": {"number": 0.395, "median_distance_angstrom": 1.626}, "Sn": {"number": 1.35, "median_distance_angstrom": 2.048}, "W": {"number": 0.473, "median_distance_angstrom": 1.828}}, "Si": {"O": {"number": 4.025, "median_distance_angstrom": 1.626}}, "Sn": {"O": {"number": 5.622, "median_distance_angstrom": 2.048}}, "W": {"O": {"number": 5.079, "median_distance_angstrom": 1.828}}}, "spectrum": {"note": "Near and below the gap it includes the defect states that so fast a quench leaves.", "photon_energy_ev": [2.7, 3.2, 3.7, 4.2, 4.7, 5.2, 5.7, 6.2, 6.7], "epsilon_2": [0.0, 0.001, 0.044, 0.251, 0.614, 1.252, 2.055, 2.706, 2.873]}, "notes_on_the_results": {"remarks": ["HSE06's highest filled and lowest empty levels at Γ, which may be a defect's, lie 3.45, 3.25, 3.65, 3.19 eV apart in the cells. It puts the six levels on each side of the gap 1.13 eV further apart, on average, than r²SCAN does.", "Tauc's line is fitted to the cells' mean r²SCAN spectrum of independent electrons, raised by that much, where α is 30,000 to 200,000 cm⁻¹. α first reaches 10,000 cm⁻¹ at 3.95 eV and 100,000 cm⁻¹ at 4.95 eV.", "The cells' own indices are 1.871, 1.919, 1.851, 1.912, and those cells' mean density is 5.481 g/cm³."]}, "run_times": ["melt and quench on the learned potential PET-MAD-S 1.6 (with VASP's single points, to correct its pressure), 6 runs (98 to 102 atoms): 1,973 to 8,838 s each on 16 vCPUs (AMD EPYC, Intel Xeon).", "r²SCAN+rVV10 relaxation in VASP, 6 runs (98 to 102 atoms): 1,362 to 4,791 s each on 16 vCPUs (AMD EPYC, Intel Xeon).", "r²SCAN response to a field in VASP, 4 runs (98 to 102 atoms): 1,587 to 4,410 s each on 16 vCPUs (AMD EPYC, Intel Xeon).", "r²SCAN+rVV10 force constants in VASP, 4 runs (98 to 102 atoms): 1,592 to 1,867 s each on 16 vCPUs (AMD EPYC).", "r²SCAN+rVV10 elastic constants in VASP, 6 runs (98 to 102 atoms): 2,028 to 4,379 s each on 16 vCPUs (AMD EPYC).", "HSE06 levels in VASP, 4 runs (98 to 102 atoms): 315 to 416 s each on 16 vCPUs (AMD EPYC).", "r²SCAN optical spectrum in VASP, 4 runs (98 to 102 atoms): 1,389 to 1,750 s each on 16 vCPUs (AMD EPYC, Intel Xeon)."]}